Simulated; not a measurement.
{"material": "amorphous SiO₂/largely crystalline HfO₂ with an oxide layer of 50% Dy and 50% In, at 3.6×10¹⁴ cations/cm²", "family": "thinner and thicker dipole layers between amorphous silica and largely crystalline hafnia", "design": {"dopant": "Dy", "codopant": "In", "share": 50, "cations": 4}, "added_cations_1e14_per_cm2": {"Dy": 1.81, "In": 1.81}, "method": "Learned potentials made this structure. NEP89 quenched the two films, and PET-MAD relaxed them, and then, with every mass set to 25 u, melted the middle of the stack at 5000 K, held it at 3200 K for 4.5 ps, cooled it to 1400 K in 9 ps and then to 100 K, and relaxed it. r²SCAN in our DFT code at 500 eV (PAW, Γ point, dipole correction) then relaxed it for up to 12 steps, towards 0.12 eV/Å. Atoms tagged 0 stayed where the potentials put them, and those tagged 2 moved as one body. The undoped stacks' and crystalline oxides' values were calculated beforehand in our DFT code, with the same PAW files. A threshold shift is the vacuum step of a blank, which is the same stack with a layer of HfO₂, less this stack's. The learned potential is poor for open 4f shells, so it melted Y in place of Dy, and only the DFT relaxation tells the two apart. There Dy is trivalent, with its 4f electrons held in the core, so their levels are left out of the gap. The blank's layer has as many cations as this one. What HSE06 adds to the blank is taken from a blank with eight. No cell was tested for whether bonds still join the silica to the hafnia.", "check_against_measurements": "At this dose the method failed its check. With La, Al and Y, mean shifts from the blank were 0.165 V off, where predicting no shift gives 0.166, though the three came out in the measured order. From the stack with no layer, which wasn't the check's zero, they were 0.05 V off. The measured values were interpolated or scaled from other doses, and the other elements and quantities are unchecked at this one. Measured with Dy alone, in other stacks: about −0.25 V from a 1 nm cap, of which an unknown share reached the interface (Van Elshocht et al., Journal of Vacuum Science and Technology B 27, 209, 2009). No measured shift was compared for In.", "limits": "There is no silicon channel, gate metal or fixed charge, and the layer was put at the interface by hand. The potentials have no explicit long-range electrostatics. PET-MAD's energies favour large dipoles more than r²SCAN's do, so it probably exaggerates differences between layers. The slab's free faces can set its gap. The melt's height is fixed by an assumed volume for each oxide, which the added thickness mostly repeats.", "note": "This is one small glass. Its step scatters from glass to glass by 0.6 to 1.2 V, depending on the layer, so only the mean of many is a prediction. A state's shares are as our DFT code divides it among the atoms, and another division would give other shares.", "caution": "Some of these results are doubtful; see the notes after them.", "zero_of_the_shifts": "The blank only adds HfO₂ to HfO₂, which should shift nothing, yet its vacuum step lies 0.21 ± 0.05 V from that of the stack with no layer, for an unknown cause. So the zero of these shifts is unsure by about that much, and those from the blank were mostly more negative than the measured ones. This layer's mean shift is negative from the blank and positive from the stack with no layer, so the calculation doesn't show which way it moves a threshold.", "threshold_shift_of_all_cells_V": {"mean": -0.118, "standard_error": 0.064, "cells": 128, "mean_from_the_stack_with_no_layer": 0.095}, "r2SCAN": {"vacuum_step_hafnia_less_silica_eV": -1.88, "slab_gap_eV": 3.178, "highest_filled_state_shares": {"O": 0.96, "Si": 0.03, "Hf": 0.0, "In": 0.01, "Dy": 0.0}, "lowest_empty_state_shares": {"O": 0.39, "Si": 0.0, "Hf": 0.6, "In": 0.0, "Dy": 0.0}, "threshold_shift_V": 0.499, "largest_force_left_eV_per_angstrom": 0.058, "dopants": {"Dy": {"effective_coordination_number": 5.06, "oxygen_bond_angstrom": 2.228, "share_of_its_oxygens_on_Si": 0.5, "share_of_its_oxygens_on_Hf": 0.5}, "In": {"effective_coordination_number": 5.03, "oxygen_bond_angstrom": 2.172, "share_of_its_oxygens_on_Si": 0.56, "share_of_its_oxygens_on_Hf": 0.33}}, "Si_O_Si_bridges": 40, "oxygens_on_one_Si": 16, "O_O_bonds": 0}, "structure_from_the_learned_potentials": {"cell_angstrom": [10.5, 10.5, 28.0], "elements": "O O Si O O O O O O O Si O O O Si Si O O Si Si O O Si Si O O Si O Si Si O Si Si Si Si Si O Si Si O Si O Si O O O O O Si O O O O O O Si O O O O O O O Si O O Si O O O O O Hf O O Hf O O O O O Hf Hf Hf O Hf O O O O Hf O O O Hf O O Hf Hf O O O O O O O Hf O O O Hf Hf Hf O O O O O O O O Hf O O O Hf Hf Hf O Hf O Hf O O Hf O O O O Hf Hf Hf O O O In O O O In O Dy Dy O", "tags": "0101110100101101000010010111110001110000000001010000111101111101111110002112122122111122222122111122112112122111211221212211211212222112112212211111111111", "positions_angstrom": [[8.918, 8.432, 8.436], [0.721, 0.768, 11.447], [9.775, 1.052, 7.202], [7.986, 10.194, 10.188], [10.002, 8.566, 10.82], [5.649, 0.475, 11.067], [4.837, 8.443, 8.034], [3.147, 5.853, 12.338], [6.283, 1.078, 8.65], [0.777, 1.049, 6.615], [6.031, 7.27, 11.206], [5.702, 6.305, 5.605], [3.458, 3.244, 12.664], [5.052, 6.666, 10.051], [7.134, 6.383, 6.478], [3.208, 10.177, 13.855], [3.78, 4.45, 5.35], [2.109, 9.531, 5.49], [1.842, 8.138, 6.331], [5.511, 2.351, 8.004], [8.705, 6.52, 13.174], [2.535, 3.349, 7.304], [4.111, 5.93, 6.001], [8.572, 3.446, 10.489], [6.579, 3.515, 7.781], [9.876, 8.848, 13.792], [0.346, 1.562, 10.062], [6.251, 6.158, 12.373], [8.862, 7.726, 14.248], [8.641, 8.702, 10.013], [4.159, 5.885, 7.625], [8.142, 3.76, 7.503], [2.794, 3.078, 8.873], [7.101, 3.448, 15.398], [2.622, 4.404, 11.756], [7.633, 5.372, 12.836], [8.94, 2.442, 6.903], [2.239, 0.499, 6.188], [9.228, 8.556, 6.845], [8.087, 7.658, 6.076], [5.133, 6.892, 8.468], [8.111, 5.044, 6.478], [3.501, 2.99, 6.04], [4.367, 2.756, 9.073], [4.866, 2.257, 6.53], [10.011, 2.782, 10.691], [2.849, 6.98, 5.682], [4.867, 7.887, 15.495], [3.508, 9.333, 8.363], [3.264, 0.193, 7.469], [6.653, 6.576, 8.02], [2.259, 8.384, 7.9], [7.442, 7.722, 10.581], [1.822, 2.853, 15.047], [4.625, 5.411, 15.158], [4.491, 9.903, 11.247], [0.204, 7.961, 6.388], [2.682, 4.235, 10.09], [7.457, 2.28, 10.624], [5.153, 8.519, 11.819], [3.417, 0.028, 12.268], [3.224, 4.86, 17.172], [8.663, 4.085, 9.014], [6.9, 0.859, 10.131], [3.555, 9.642, 9.936], [8.222, 4.54, 11.596], [6.394, 8.313, 15.73], [1.756, 1.94, 9.356], [10.28, 4.933, 17.053], [9.102, 10.183, 6.593], [2.8, 1.732, 5.257], [9.939, 0.973, 8.822], [10.301, 7.977, 22.316], [5.11, 7.801, 18.689], [6.568, 1.682, 17.576], [6.8, 2.729, 22.319], [1.744, 0.372, 14.151], [1.553, 4.022, 22.69], [3.3, 1.254, 20.929], [3.635, 2.3, 16.885], [10.299, 9.228, 20.733], [3.3, 2.728, 22.317], [4.993, 0.898, 16.548], [10.206, 9.229, 18.589], [7.334, 4.402, 14.099], [8.778, 6.391, 17.445], [8.551, 1.583, 22.743], [3.3, 6.505, 20.931], [6.802, 6.504, 20.93], [8.549, 9.272, 22.691], [8.551, 5.392, 21.218], [8.434, 10.405, 19.0], [10.301, 6.506, 20.927], [1.549, 1.581, 22.741], [3.523, 6.747, 14.08], [8.48, 7.927, 18.738], [10.19, 0.069, 17.016], [10.368, 3.816, 18.698], [3.301, 7.978, 22.318], [5.05, 1.582, 22.742], [1.109, 4.089, 12.238], [0.22, 7.462, 17.801], [10.3, 1.255, 20.93], [1.952, 6.314, 15.117], [7.346, 8.391, 14.458], [5.051, 6.832, 22.743], [4.767, 6.28, 17.229], [6.8, 9.227, 20.734], [10.3, 3.979, 20.736], [6.569, 9.716, 16.647], [6.717, 8.948, 18.674], [8.456, 1.17, 17.204], [6.802, 7.977, 22.318], [1.553, 9.975, 19.071], [7.015, 4.381, 16.781], [5.046, 4.023, 22.691], [8.547, 4.024, 22.693], [2.999, 7.375, 17.602], [6.801, 1.255, 20.931], [5.094, 10.307, 19.036], [8.553, 6.831, 22.743], [5.05, 0.142, 21.218], [5.27, 5.159, 18.869], [1.384, 2.51, 18.325], [3.3, 3.978, 20.733], [3.226, 3.486, 18.622], [6.647, 3.51, 18.672], [1.549, 0.142, 21.215], [4.935, 2.67, 19.166], [5.05, 5.392, 21.218], [5.05, 9.272, 22.691], [8.549, 0.143, 21.218], [6.8, 3.977, 20.735], [8.316, 2.357, 15.589], [3.425, 9.108, 18.613], [1.548, 9.272, 22.689], [8.767, 2.589, 18.499], [8.551, 5.106, 19.09], [3.3, 9.226, 20.733], [10.3, 2.728, 22.319], [1.527, 6.078, 17.016], [1.55, 5.392, 21.218], [1.549, 6.832, 22.743], [3.325, 10.237, 16.995], [9.222, 7.052, 15.653], [1.456, 2.25, 13.052], [1.541, 5.064, 19.1], [6.823, 7.18, 16.89], [4.435, 0.242, 14.702], [3.796, 3.522, 14.839], [5.697, 2.592, 15.222], [0.783, 9.239, 12.342], [1.674, 1.176, 16.476], [2.798, 8.612, 13.713]]}, "structure_after_r2SCAN": {"cell_angstrom": [10.5, 10.5, 28.0], "elements": "O O Si O O O O O O O Si O O O Si Si O O Si Si O O Si Si O O Si O Si Si O Si Si Si Si Si O Si Si O Si O Si O O O O O Si O O O O O O Si O O O O O O O Si O O Si O O O O O Hf O O Hf O O O O O Hf Hf Hf O Hf O O O O Hf O O O Hf O O Hf Hf O O O O O O O Hf O O O Hf Hf Hf O O O O O O O O Hf O O O Hf Hf Hf O Hf O Hf O O Hf O O O O Hf Hf Hf O O O In O O O In O Dy Dy O", "tags": "0101110100101101000010010111110001110000000001010000111101111101111110002112122122111122222122111122112112122111211221212211211212222112112212211111111111", "positions_angstrom": [[8.918, 8.432, 8.436], [0.636, 0.736, 11.415], [9.775, 1.052, 7.202], [8.024, 10.213, 10.159], [9.899, 8.469, 10.849], [5.69, 0.415, 11.07], [4.837, 8.443, 8.034], [3.044, 5.927, 12.163], [6.283, 1.078, 8.65], [0.777, 1.049, 6.615], [5.929, 7.277, 11.193], [5.702, 6.305, 5.605], [3.16, 3.276, 12.57], [4.984, 6.65, 10.034], [7.134, 6.383, 6.478], [3.026, 10.222, 13.782], [3.78, 4.45, 5.35], [2.109, 9.531, 5.49], [1.842, 8.138, 6.331], [5.511, 2.351, 8.004], [8.585, 6.514, 13.149], [2.535, 3.349, 7.304], [4.111, 5.93, 6.001], [8.563, 3.439, 10.479], [6.579, 3.515, 7.781], [9.498, 8.96, 13.814], [0.341, 1.549, 10.03], [6.169, 6.122, 12.3], [8.539, 7.756, 14.186], [8.578, 8.684, 9.999], [4.159, 5.885, 7.625], [8.142, 3.76, 7.503], [2.794, 3.078, 8.873], [6.77, 3.36, 15.214], [2.45, 4.499, 11.635], [7.534, 5.354, 12.773], [8.94, 2.442, 6.903], [2.239, 0.499, 6.188], [9.228, 8.556, 6.845], [8.087, 7.658, 6.076], [5.133, 6.892, 8.468], [8.111, 5.044, 6.478], [3.501, 2.99, 6.04], [4.367, 2.756, 9.073], [4.866, 2.257, 6.53], [10.005, 2.763, 10.698], [2.849, 6.98, 5.682], [4.43, 7.912, 15.306], [3.508, 9.333, 8.363], [3.264, 0.193, 7.469], [6.653, 6.576, 8.02], [2.259, 8.384, 7.9], [7.317, 7.781, 10.548], [1.277, 2.892, 14.831], [4.21, 5.425, 15.012], [4.464, 9.92, 11.256], [0.204, 7.961, 6.388], [2.603, 4.276, 9.997], [7.461, 2.268, 10.622], [5.037, 8.497, 11.83], [3.475, 0.144, 12.283], [2.689, 4.726, 16.867], [8.663, 4.085, 9.014], [6.906, 0.846, 10.123], [3.553, 9.682, 9.928], [8.199, 4.535, 11.571], [5.978, 8.241, 15.524], [1.77, 1.929, 9.38], [9.77, 4.736, 16.788], [9.102, 10.183, 6.593], [2.8, 1.732, 5.257], [9.939, 0.973, 8.822], [9.789, 7.684, 22.064], [4.603, 7.609, 18.493], [6.186, 1.523, 17.411], [6.289, 2.436, 22.066], [1.545, 0.405, 13.992], [1.042, 3.73, 22.438], [2.789, 0.961, 20.677], [3.038, 2.212, 16.544], [9.787, 8.936, 20.48], [2.789, 2.435, 22.064], [4.422, 0.826, 16.742], [9.718, 8.964, 18.343], [7.17, 4.372, 14.006], [8.19, 6.083, 17.181], [8.039, 1.29, 22.491], [2.789, 6.212, 20.679], [6.29, 6.211, 20.678], [8.037, 8.979, 22.438], [8.039, 5.099, 20.966], [7.927, 10.122, 18.763], [9.79, 6.214, 20.675], [1.038, 1.288, 22.489], [3.154, 6.785, 13.926], [7.984, 7.606, 18.52], [9.737, -0.166, 16.787], [9.869, 3.592, 18.434], [2.789, 7.685, 22.066], [4.538, 1.289, 22.49], [0.918, 4.324, 12.094], [-0.175, 7.224, 17.689], [9.788, 0.962, 20.678], [1.496, 6.344, 14.831], [6.958, 8.272, 14.267], [4.54, 6.539, 22.49], [4.254, 6.152, 17.022], [6.288, 8.934, 20.482], [9.788, 3.686, 20.484], [6.278, 9.583, 16.487], [6.283, 8.673, 18.428], [7.977, 0.863, 16.897], [6.29, 7.684, 22.065], [1.027, 9.725, 18.888], [6.81, 4.304, 16.618], [4.535, 3.73, 22.439], [8.035, 3.731, 22.44], [2.5, 7.207, 17.315], [6.289, 0.962, 20.679], [4.586, 10.114, 18.716], [8.041, 6.538, 22.491], [4.539, -0.151, 20.966], [4.756, 4.904, 18.595], [0.892, 2.319, 18.066], [2.789, 3.685, 20.48], [2.675, 3.348, 18.324], [6.215, 3.307, 18.411], [1.038, -0.151, 20.963], [4.393, 2.401, 18.678], [4.539, 5.099, 20.966], [4.538, 8.979, 22.439], [8.037, -0.15, 20.965], [6.288, 3.684, 20.482], [7.879, 2.154, 15.371], [2.876, 8.891, 18.369], [1.037, 8.98, 22.436], [8.37, 2.293, 18.201], [8.041, 4.818, 18.875], [2.789, 8.934, 20.481], [9.789, 2.435, 22.066], [0.989, 5.928, 16.682], [1.038, 5.1, 20.966], [1.038, 6.539, 22.491], [2.699, 10.159, 16.887], [8.828, 7.106, 15.625], [1.099, 2.4, 12.839], [1.058, 4.832, 18.853], [6.311, 7.028, 16.648], [4.148, 0.174, 14.817], [3.364, 3.494, 14.731], [5.286, 2.714, 15.155], [0.519, 9.256, 12.417], [1.122, 1.07, 16.157], [2.532, 8.674, 13.514]]}, "notes_on_the_results": {"known_limit": "Where our DFT code holds a lanthanide's 4f shell in the core, it uses pslibrary's PAW files with an added f projector. That projector was set by agreement with VASP, so a repeat in VASP isn't wholly independent. "}, "run_times": ["melt and quench of 2 cells with the learned potential PET-MAD, 64 runs (154 atoms): 1,740 to 5,097 s each on 4 vCPUs (AMD EPYC, Intel Xeon).", "r²SCAN relaxation in our DFT code, 128 runs (154 atoms): 79 to 1,364 s each on 16 vCPUs (AMD EPYC, Intel Xeon).", "HSE06 single point in our DFT code, 4 runs (154 atoms): 399 to 471 s each on 16 vCPUs (AMD EPYC)."]}